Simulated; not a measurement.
{"formula": "HoNbO4", "space_group": "C2/c", "property": "effective masses", "method": {"name": "r²SCAN without spin–orbit coupling or phonons, as the bare bands' conductivity masses, averaged over each edge's carriers at 300 K", "program": "Our DFT code and BoltzTraP2 26.3.1", "known_error": "We have no test with 4f electrons in the core, and in our tests against HSE06 with spin–orbit coupling, r²SCAN's mean masses were 8% off for the electrons of 12 semiconductors and 13% off for the holes of nine, which were mostly too light."}, "notes": ["A carrier's mass is the harmonic mean over directions.", "The distance to the next band is the least at one k-point, among the states within 0.1 eV of the edge.", "Real 4f levels, which are left out, can lie within the gap, and then take the place of a band edge.", "Coordinates of k are in the reciprocal axes of the conventional cell.", "The remaining notes are on the crystal's structure and ground state.", "Ho is calculated as trivalent, with its 4f electrons held in the core, so their moment and levels are left out. Its PAW file is pslibrary's, regenerated with an added f projector that was set by agreement with VASP.", "The gap in r²SCAN is usually too narrow, but the 4f levels that are left out, above all Pr's and Tb's, can really lie inside a wide gap, and make the real one narrower still."], "structure": {"cell": {"a": 7.057, "b": 10.915, "c": 5.078, "beta": 131.96}, "sites": [["Ho", "4e", 0, 0.1283, 0.25], ["Nb", "4e", 0, 0.6088, 0.25], ["O", "8f", 0.162, 0.2888, 0.662], ["O", "8f", 0.2484, 0.4677, 0.2034]], "relaxed_in": "r²SCAN", "starting_structure": "a calculated one from the Materials Project"}, "values": {"electron_mass_mₑ": 1.9, "electron_masses_by_direction_mₑ": {"at 8° from c": 1.2, "at 8° from the normal to the bc plane": 2.0, "along b": 5.1}, "electron_density_of_states_mass_mₑ": 3.6, "effective_density_of_conduction_states_at_300_K_per_cm3": 1.7e+20, "conduction_bottom_at": "near k = (0.1, 0, 0.4)", "distance_to_the_next_conduction_band_eV": 0.0, "hole_mass_mₑ": 2.3, "hole_masses_by_direction_mₑ": {"at 24° from the normal to the bc plane": 1.3, "at 24° from c": 2.3, "along b": 7.5}, "hole_density_of_states_mass_mₑ": 2.8, "effective_density_of_valence_states_at_300_K_per_cm3": 1.2e+20, "valence_top_at": "Γ", "distance_to_the_next_valence_band_eV": 0.09}, "ground_state": {"method": "r²SCAN", "program": "our DFT code", "energy_above_hull_meV_per_atom": 0, "magnetic_order_without_4f_moments": "none"}, "run_times": {"this_property": ["Our DFT code, r²SCAN single point with band energies, 5 runs (12 atoms, 75 k-points): from 7 s (bands at 114 k-points) to 11 s (bands at 320 k-points) on 16 vCPUs, summing to 45 s.", "Our DFT code, r²SCAN single point with band energies (12 atoms, 75 k-points, bands at 1 k-point): 6 s on 4 vCPUs (AMD EPYC).", "BoltzTraP2, band interpolation and Boltzmann transport (12 atoms, 7 bands, 627 irreducible k-points): 10 s on 4 vCPUs (Intel Xeon).", "Together these used 13 vCPU-minutes."]}}